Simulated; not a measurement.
{"formula": "Hf3CuAl3Si2", "space_group": "P-62m", "property": "orbital make-up of the electronic states", "method": {"name": "r²SCAN, with Löwdin's projections of the states", "program": "our DFT code", "known_error": "In our tests on 61 crystals, our DFT code and VASP agreed within 0.05 eV on a centre and 1 point on a share nine times in ten, but another choice of orbitals often changes a share by 10 to 60% of itself, and typically moves a centre by 0.1 eV, or by 0.3 for an early metal's d and 0.7 for a metal's p."}, "notes": ["Our DFT code projects the states on free atoms' orbitals, made orthogonal by Löwdin's method, and our own script averages over energy, so counts and shares are approximate.", "A shell's centre is the mean energy of the middle 80% of its filled states, over all its element's atoms, and its marks are the means around their 10% and 90% points. Its count includes its share of the bonds, so a formally empty shell has one too.", "Energies are from the Fermi level, and states are counted down to −12 eV, or −17 for Hf 5d, Al 3p and Si 3p. A shell may have gaps between its marks, so its centre is a mean and needn't be a level. Weight in a distant band can pull a mark far out, and the centre too.", "Densities of states are of both spins, and are converged to about 5%, except beside narrow peaks and in dips. Those at the Fermi level are averaged over about 0.1 eV, so beside a steep edge they take in its tail.", "The rest of the states lies in shells that aren't named, such as most elements' outer s, or in no orbital, as between the atoms. Most metals' empty p shells aren't projected on, so their neighbours' counts and shares take in part of that weight.", "These states are calculated without spin–orbit coupling, which would split Hf 5d."], "structure": {"cell": {"a": 6.687, "c": 3.741}, "sites": [["Hf", "3f", 0.3959, 0, 0], ["Cu", "1a", 0, 0, 0], ["Al", "3g", 0.7527, 0, 0.5], ["Si", "2d", "1/3", "2/3", 0.5]], "relaxed_in": "r²SCAN", "starting_structure": "a calculated one from the Alexandria database"}, "values": {"filled_shells": {"Hf 5d": {"electrons_per_atom": 3.3, "centre_eV": -2.78, "lower_mark_eV": -7.1, "upper_mark_eV": -0.5}, "Cu 3d": {"electrons_per_atom": 9.6, "centre_eV": -4.55, "lower_mark_eV": -5.3, "upper_mark_eV": -3.4}, "Al 3p": {"electrons_per_atom": 2.3, "centre_eV": -4.29, "lower_mark_eV": -9.0, "upper_mark_eV": -1.2}, "Si 3p": {"electrons_per_atom": 3.0, "centre_eV": -4.0, "lower_mark_eV": -7.1, "upper_mark_eV": -1.7}}, "states_at_the_fermi_level_per_eV_per_atom": 0.2, "mean_states_per_eV_per_atom_in_ranges_from_the_fermi_level": {"−1.5 to 0 eV": 0.43, "−0.3 to 0 eV": 0.25, "0 to 0.3 eV": 0.4, "0 to 1.5 eV": 0.48}, "shares_at_the_fermi_level_percent": {"Hf 5d": 72, "Al 3p": 10, "Si 3p": 4, "Cu 3d": 2, "the rest": 12}, "states_at_the_fermi_level_per_eV_per_atom_of_its_element": {"Hf 5d": 0.43, "Cu 3d": 0.029, "Al 3p": 0.059, "Si 3p": 0.031}}, "ground_state": {"method": "r²SCAN", "program": "our DFT code", "energy_above_hull_meV_per_atom": 42, "magnetic_order": "none"}, "notes_on_the_results": {"notes": ["Within 1.5 eV of the Fermi level the density of states, per eV and atom and averaged over about 0.1 eV, is highest (0.75) at +1.45 eV. Within 1.5 eV of the Fermi level it is lowest (0.18) at −0.05 eV.", "The remaining notes are on the crystal's structure and ground state.", "Spin–orbit coupling takes the ground state's density of states at the Fermi level from 0.20 to 0.15 per eV per atom."]}, "run_times": {"this_property": ["Our DFT code, r²SCAN single point with density of states (9 atoms, 360 k-points, 2,592-point k-mesh for the density of states): 31 s on 16 vCPUs (AMD EPYC)."]}}